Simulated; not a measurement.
{"formula": "MgCu6Ga6", "space_group": "Immm", "property": "relaxed structure and formation energy", "method": {"name": "r²SCAN", "program": "dft", "known_error": "On alloys and other crystals with few anions or none in our tests, it missed measured formation enthalpies by 0.05 eV per atom and volumes by 1.5% on average. Its competing phases and elements may have used any of our builds. Put on one zero, their energies agreed within 0.13 meV per atom in nine of ten, but about one magnetic run in fifty ended in another state."}, "notes": ["A learned potential took the relaxation's first steps, and DFT finished it. No distortion of lower symmetry was looked for, except any that an order of spins or orbitals brings, so the crystal may be unstable against one.", "The hull is built from a list of measured and predicted phases of these elements, in the same method. Most of those were relaxed by a learned potential and then loosely by DFT, which in a few left the potential's cell as it was.", "In our tests the cohesive energies of 22 transition metals missed by 0.4 eV per atom on average, and a compound carries its elements' errors in proportion.", "The states at the Fermi level are averaged over about 0.1 eV.", "A label such as Cu1 counts that element's sites, in the structure's order.", "The formation energy is relative to hcp Mg, fcc Cu and α-Ga.", "Our list of phases has no other structure of this formula, so none was compared."], "structure": {"cell": {"a": 5.051, "b": 8.316, "c": 8.705}, "sites": [["Mg", "2a", 0, 0, 0], ["Cu", "4h", 0, 0.2582, 0.5], ["Cu", "8k", 0.25, 0.25, 0.25], ["Ga", "4g", 0, 0.3479, 0], ["Ga", "4i", 0, 0, 0.3425], ["Ga", "4j", 0.5, 0, 0.1786]], "relaxed_in": "r²SCAN", "before_relaxation": {"source": "a calculated one from the Alexandria database", "space_group": "Immm", "cell": {"a": 5.152, "b": 8.456, "c": 8.758}, "sites": [["Mg", "2a", 0, 0, 0], ["Cu", "4h", 0, 0.2594, 0.5], ["Cu", "8k", 0.25, 0.25, 0.25], ["Ga", "4g", 0, 0.3473, 0], ["Ga", "4i", 0, 0, 0.3442], ["Ga", "4j", 0.5, 0, 0.1817]]}}, "values": {"formation_energy_eV_per_atom": -0.126, "energy_above_hull_meV_per_atom": 25, "cohesive_energy_eV_per_atom": 3.37, "band_gap_eV": 0.0, "states_at_fermi_level_per_eV_per_atom": 0.29, "unenhanced_sommerfeld_coefficient_mJ_per_K2_per_mol_of_atoms": 0.69, "density_g_per_cm3": 7.48, "volume_Å3_per_atom": 14.06, "magnetic_order": "none", "dimensions_of_bonding": 3, "is_polar": false, "nearest_neighbours_Å": {"Cu–Ga": 2.51, "Cu–Cu": 2.52, "Ga–Ga": 2.53, "Mg–Ga": 2.89}, "neighbours": {"Mg": "8 Ga (2 at 2.89, 4 at 2.97 and 2 at 2.98 Å) and 12 Cu (4 at 3.23 and 8 at 3.26 Å)", "Cu1": "4 Cu at 2.52 Å, 6 Ga (2 at 2.54, 2 at 2.55 and 2 at 2.67 Å) and 2 Mg at 3.23 Å [distorted icosahedron]", "Cu2": "6 Ga (2 at 2.51, 2 at 2.56 and 2 at 2.64 Å), 4 Cu (2 at 2.52 and 2 at 2.53 Å) and 2 Mg at 3.26 Å [distorted icosahedron]", "Ga1": "7 Ga (1 at 2.53, 2 at 3.07 and 4 at 3.14 Å), 6 Cu (4 at 2.64 and 2 at 2.67 Å) and 1 Mg at 2.89 Å", "Ga2": "6 Cu (2 at 2.55 and 4 at 2.56 Å), 7 Ga (1 at 2.74, 2 at 2.90 and 4 at 3.14 Å) and 1 Mg at 2.98 Å", "Ga3": "6 Cu (4 at 2.51 and 2 at 2.54 Å), 5 Ga (2 at 2.90, 2 at 3.07 and 1 at 3.11 Å) and 2 Mg at 2.97 Å"}, "lowest_mixture_of_other_formulas": [{"formula": "Mg2Cu6Ga5", "space_group": "Pm-3", "share_of_atoms": 0.5, "formation_energy_eV_per_atom": -0.191, "structure_is_from": "the Materials Project"}, {"formula": "CuGa", "space_group": "C2/m", "share_of_atoms": 0.385, "formation_energy_eV_per_atom": -0.116, "structure_is_from": "our own calculations"}, {"formula": "CuGa2", "space_group": "Fm-3m", "share_of_atoms": 0.115, "formation_energy_eV_per_atom": -0.099, "structure_is_by_analogy": true}], "energy_above_that_mixture_meV_per_atom": 25}, "notes_on_the_results": {"notes": ["The CuGa₂ in the mixture lies 21 meV per atom below a measured form, which is in space group P4/mmm (COD 1524302).", "The relaxed crystal is itself among the listed phases, one from Alexandria.", "No lower state came from starting with parallel spins."]}, "run_times": {"relaxation_and_ground_state": ["The learned potential PET-MAD, first guess at the structure, which DFT may not use (13 atoms): 12 s on 4 vCPUs (AMD EPYC).", "r²SCAN single point, 4 runs (13 atoms): from 14 s (180 k-points, light settings) to 23 s (180 k-points, spin-polarised, light settings) on 4 vCPUs (AMD EPYC), summing to 71 s.", "r²SCAN single point (13 atoms, 500 k-points): 11 s on 16 vCPUs (AMD EPYC).", "r²SCAN relaxation, 2 runs (13 atoms): 18 s (256 k-points, 6 steps) and 27 s (500 k-points, 7 steps) on 16 vCPUs (AMD EPYC).", "r²SCAN single point with band energies (13 atoms, 256 k-points, bands at 228 k-points): 18 s on 16 vCPUs (AMD EPYC).", "Together these used 25 vCPU-minutes."]}}